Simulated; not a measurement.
{"title": "Selective deposition: binding and first reactions of MoF₆ [molybdenum hexafluoride] on methylated amorphous SiO₂ (a model of SiOCH), with 2.8 Si–CH₃ and 1.4 OH per nm²", "notation": "A star marks what is bound to the surface.", "series": [{"series": "Selective deposition: MoF₆ [molybdenum hexafluoride] on each surface", "what_changes": "the surface"}, {"series": "Selective deposition: each precursor on methylated amorphous SiO₂ (a model of SiOCH), with 2.8 Si–CH₃ and 1.4 OH per nm²", "what_changes": "the precursor"}], "method": {"slab": "The slab was cut from a glass that the learned potential PET-MAD-S 1.6 quenched from the melt, and that r²SCAN+rVV10 relaxed to zero stress. Its lower part is held, and the cut bonds there are capped with H or OH. That potential chose which silanols to condense, and CH₃ then took the place of four of the six OH that were left. One OH lies in the open, and the other is sheltered, on a Si that also bears a CH₃. r²SCAN+rVV10 relaxed that, and found none of a learned potential's annealed forms lower. For this record DFT relaxed all but the 34 held atoms of the slab's 109 (Si₂₉C₄H₂₀O₅₆), in a periodic cell of 12.05 by 12.04 Å at 91° (1.45 nm²) that is 30 Å high.", "dft": "Plane-wave PAW DFT, with a cutoff of 570 eV (around which the plane waves fade out), the Γ point alone, Gaussian smearing of 0.01 eV and a dipole correction. Each gas is one molecule in a box, at the same cutoff. Structures were converged on r²SCAN+rVV10's own forces, to 0.03 eV/Å unless a doubt says otherwise, by our optimiser, in which a learned potential only chooses the next point. Each energy is then a single point with a search for lower electronic states, magnetic ones included. The values in HSE06-D3(BJ), optB88-vdW, rev-vdW-DF2 and ωB97M-V are such single points on r²SCAN+rVV10's structures, and not those methods' own minima or saddles.", "search_for_poses": "Poses of the whole molecule were proposed by the learned potential PET-MAD-S 1.6.0 and another learned potential, from 240 starts and by brief heating. DFT relaxed 6 of the lowest. The bound state is the lowest that stayed whole, of those and of the reactions' own starts, and a lower one may exist.", "search_for_reactions": "The sorts of reaction were chosen by rule, from the molecule's groups and the face's sites. Each was searched with the potential PET-MAD (PET-MAD-S 1.6, learned from r²SCAN without spin), with D3(BJ) added, from many docked starts at a few sites of each kind and from the lowest poses, by climbing from half-made bonds and by driving them. A second search with a learned potential proposed further paths. DFT followed the likeliest paths of the likeliest sorts, going by their tops and by how firmly their products are held. A product is its own path's, and a lower one may lie at another site. A saddle has a negative curvature in DFT, and was followed down on both sides. No barrier was searched for between the gas, the bound state and a path's own start. A lower path, or another reaction altogether, may exist.", "warnings": "The optimiser's points go through the program's interface for dynamics, which can warn of a trajectory's energy whenever the search jumps to an unrelated structure. A real change of electronic state at a given structure shows against its single point, and is then listed as a doubt.", "states": "All of these are r²SCAN+rVV10's, unless a key names another method. An atom's number is its place in the cell, and a bonded neighbour is any atom within about 1.3 times the sum of the covalent radii, which at a saddle can be a mere contact. Energies count from the surface before the step, with any arriving gas far away. An imaginary wavenumber is from DFT's curvature along a direction that the optimiser's model gave, so its size is a lower limit. A slab's gap and edges are those of the whole thin slab at its k-points, surface states and underside included, so they aren't the material's own. Where a molecule has no bound empty level, its LUMO is a state of its box. The dipole is the whole cell's, and is positive where its positive end is on top. Lists of vibrations hold the other atoms still, and so can give a smaller imaginary one. Positions are those of the molecule and the atoms that hold it, with the vacuum along +z."}, "known_errors": ["This method's transition states missed our check against measurements: r²SCAN+rVV10 put 18 of 19, mostly of small molecules on silicon and metals, lower against the gas than experiments do, and was off by 0.38 eV on average (76% of their mean size, or 3.7 decades in a rate at 250 °C), and rev-vdW-DF2 by 0.30 eV (59%). A second check judged r²SCAN+rVV10's mean errors by pass marks that we fixed beforehand. Its measurements are mostly of small molecules, and its desorptions mostly of weakly bound ones, near 200 K. The 55 free-energy barriers to desorption from metals were 22% off, mostly too high, which passes, but is no better than guessing one value for all (rev-vdW-DF2 was 30% off, mostly too low, and misses). Without Au and Ag r²SCAN+rVV10's error is 32%, which would miss. The 31 on bare oxides and graphite were 18% off, which passes (rev-vdW-DF2 was 29% off, and misses). The 20 prefactors of desorption were 1.5 decades off, mostly too high, which only just passes, but is no better than guessing one value for all. The 16 free-energy barriers to a first reaction on metals were 26% off, mostly too low, which misses (rev-vdW-DF2 was 26% off, mostly too low, and misses). The 14 free-energy barriers to a layer's decomposition on metals were 51% off, mostly too high, which misses, and is no better than guessing one value for all (rev-vdW-DF2 was 50% off, and misses). The worst was four times too high, in a perfect layer that left its fragments no free site, and 3 more layers gave no value. The 10 chances that a precursor reacts at a collision were 4.2 decades off, too high in 8, which misses, and is no better than guessing one value for all (rev-vdW-DF2 was 4.0 decades off, too high in 8, and misses). About half of those references are our estimates from the dose that saturates a face, whereas the calculation is for its best site. The 12 chances that H₂ or CH₄ reacts at a collision with a metal were 1.6 decades off, too high in 12, which passes (rev-vdW-DF2 was 1.0 decades off, too high in 10, and passes). The 43 full layers' densities were 27% off, which misses. On metals the outcome was right for 42 of 43 molecules that react on heating, and 18 of 27 that leave whole, which misses. Another 5 of its slowest cases hadn't ended. No rate was checked for a precursor of Mo, Ru or Hf, on a native oxide, or for any precursor on a layer.", "In r²SCAN+rVV10, 39 bound states moved by 0.02 eV on average (1% of the binding), and by 0.2 eV at most. The tops of 34 fastest reactions moved by 0.11 eV (11% of the barrier): four were lower by 0.1 to 0.5 eV, and three were higher, the worst by 0.8 and 1.2 eV. Once a slower reaction's top fell by 0.5 eV, which made it the fastest. Both searches share their potentials and their rules for sites, so they can miss the same path.", "Outside the rates, energies are electronic ones, extrapolated to no smearing, with no zero-point, thermal or entropy terms and no spin–orbit coupling. They hold for this slab and coverage, and the slab's size wasn't varied for this case.", "The face is one ideal slab, without steps, defects or impurities other than any that its description names, and it carries one such molecule in each cell.", "These are calculated steps on ideal slabs, and no forecast of whether or where a film grows, even where the methods agree. A rule that we built on such steps called 22 of 50 published cases of selective deposition rightly (44%), where always saying “no selectivity” gets 25.", "The SiOCH slab may not be in its lowest form. "], "doubts": ["This is one patch of 1.5 nm² of one glass, whose sites differ from each other and from other patches'. It has strained small rings, and hollows about 5 Å deep. Its methyls are all on top, where a real low-k film also has them inside, and often pores."], "binding": {"value": {"quantity": "adsorption energy, which is negative where it binds. With its sign turned it's the barrier to desorption, if none lies in the way of adsorption", "eV": {"r²SCAN+rVV10": -0.53, "HSE06-D3(BJ)": -0.56, "optB88-vdW": -0.63, "rev-vdW-DF2": -0.4, "ωB97M-V": -0.49}, "agreement": "The slab's 5 methods with dispersion agree on the sign, and span 0.23 eV, or 43% of r²SCAN+rVV10's value."}, "relaxed_poses_above_the_lowest_in_r²SCAN+rVV10_eV": "0.00, 0.00, 0.00, 0.00, 0.01, 0.28. These are the relaxations' own energies, before any search for a lower magnetic state.", "held_by": "no bond or hydrogen bond, going by distances", "shortest_distances_Å": {"its F to the face's H": 2.24}, "states": {"the surface alone": {"bonded_neighbours_Å": {"Si41": "O29 1.62, O40 1.62, O53 1.63, O56 1.64", "H107": "O106 0.96"}, "bader_charges_e": {"Si41": 3.36, "H107": 0.61}, "gap_eV": {"r²SCAN+rVV10": 6.29, "HSE06-D3(BJ)": 7.33}, "band_edges_from_the_vacuum_eV": {"r²SCAN+rVV10": {"highest_filled": -7.73, "lowest_empty": -1.43}, "HSE06-D3(BJ)": {"highest_filled": -8.57, "lowest_empty": -1.24}}, "dipole_e_Å": -0.13}, "the free molecule": {"bonded_neighbours_Å": {"Mo110": "F115 1.83, F116 1.83, F112 1.83, F114 1.83, F113 1.83, F111 1.83", "F114": "Mo110 1.83", "F116": "Mo110 1.83"}, "bader_charges_e": {"Mo110": 3.25, "F114": -0.54, "F116": -0.54}, "homo_lumo_gap_eV": {"r²SCAN+rVV10": 4.87, "HSE06-D3(BJ)": 6.23}}, "the bound molecule": {"bonded_neighbours_Å": {"Si41": "O29 1.62, O40 1.62, O53 1.63, O56 1.64", "H107": "O106 0.96", "Mo110": "F112 1.82, F115 1.83, F114 1.83, F111 1.83, F113 1.83, F116 1.84", "F114": "Mo110 1.83", "F116": "Mo110 1.84"}, "bader_charges_e": {"Si41": 3.36, "H107": 0.62, "Mo110": 3.24, "F114": -0.55, "F116": -0.57, "sum over the atoms from the gas": -0.05}, "gap_eV": {"r²SCAN+rVV10": 1.57, "HSE06-D3(BJ)": 2.59}, "dipole_e_Å": -0.18}}, "vibrations": {"method": "r²SCAN+rVV10, harmonic, with imaginary wavenumbers written as negative", "moving_atoms": "F6Mo", "zero_point_energy_less_the_reactants_eV": 0.02, "wavenumbers_per_cm": [743, 734, 731, 712, 652, 635, 309, 305, 304, 260, 256, 247, 148, 139, 122, 74, 54, 50, 41, 27, 22]}, "positions_Å": "O29 1.61 15.64 10.15; O40 -0.50 15.31 11.56; Si41 1.12 15.36 11.67; O53 1.78 13.97 12.20; O56 1.52 16.62 12.64; O106 -1.06 12.89 15.88; H107 -0.27 12.35 15.99; Mo110 2.57 14.36 15.98; F111 1.56 14.66 17.47; F112 3.59 14.14 14.48; F113 3.14 16.10 16.07; F114 1.15 14.84 14.93; F115 3.96 13.81 17.02; F116 1.96 12.63 15.91"}, "reactions": [{"sort": "exchange of its F with the face's O–H", "equation": "O–H* + MoF₆ → O–MoF₅* + HF", "reacting_bonds": {"where_the_path's_search_began": "at an OH bonded to one Si, with that group's own hydrogen", "bonds_to_form": ["H107–F116", "Mo110–O106"], "bonds_to_break": ["O106–H107"], "bonds_free_to_break_or_stay": ["Mo110–F116"]}, "outcome": "One saddle was found on the path.", "clusters": "A value “on a cluster” is the slab's in ωB97M-V, plus the named method's less ωB97M-V's on H4F6MoOSi, which is cut from each structure around the reacting atoms, with H on its 3 cut bonds. A gas is its own cluster. Those runs are the DFT code's, all-electron and scalar-relativistic, with the functionals in x2c-TZVPPall with added diffuse functions, and with no counterpoise correction. CCSD(T) is on restricted Hartree–Fock orbitals, with a frozen core and frozen natural orbitals, in x2c-TZVPPall, and MP2 adds the step to x2c-QZVPPall with diffuse functions, without extrapolating. Whatever the cluster leaves out, such as most of a molecule's binding by dispersion, stays the hybrid's. As a test of the cut, the change from r²SCAN+rVV10 to ωB97M-V in the barrier differs by 0.01 eV between cluster and slab, or 3% of that value.", "values": [{"quantity": "barrier, from the bound molecule to the highest saddle", "eV": {"r²SCAN+rVV10": 0.8, "HSE06-D3(BJ)": 0.99, "optB88-vdW": 0.98, "rev-vdW-DF2": 0.9, "ωB97M-V": 0.92}, "agreement": "The slab's 5 methods with dispersion span 0.19 eV, or 24% of r²SCAN+rVV10's value."}, {"quantity": "energy of the highest saddle, from the reactants apart", "eV": {"r²SCAN+rVV10": 0.27, "HSE06-D3(BJ)": 0.43, "optB88-vdW": 0.35, "rev-vdW-DF2": 0.5, "ωB97M-V": 0.43}, "agreement": "The slab's 5 methods with dispersion agree on the sign, and span 0.23 eV, or 85% of r²SCAN+rVV10's value."}, {"quantity": "reaction energy with all the products on the surface, from the reactants apart", "eV": {"r²SCAN+rVV10": -0.57, "HSE06-D3(BJ)": -0.63, "optB88-vdW": -0.6, "rev-vdW-DF2": -0.42, "ωB97M-V": -0.54}, "agreement": "The slab's 5 methods with dispersion agree on the sign, and span 0.21 eV, or 37% of r²SCAN+rVV10's value."}, {"quantity": "reaction energy with the by-product in the gas, from the reactants apart", "eV": {"r²SCAN+rVV10": -0.21, "HSE06-D3(BJ)": -0.38, "optB88-vdW": -0.29, "rev-vdW-DF2": -0.16, "ωB97M-V": -0.24}, "agreement": "The slab's 5 methods with dispersion agree on the sign, and span 0.22 eV, or 105% of r²SCAN+rVV10's value."}, {"quantity": "desorption energy of the by-product, which includes the surface's relaxation afterwards, with no barrier searched for", "eV": {"r²SCAN+rVV10": 0.36, "HSE06-D3(BJ)": 0.25, "optB88-vdW": 0.31, "rev-vdW-DF2": 0.26, "ωB97M-V": 0.3}, "agreement": "The slab's 5 methods with dispersion agree on the sign, and span 0.11 eV, or 31% of r²SCAN+rVV10's value."}], "notes": ["CCSD(T) on a cluster gave no energy for the arriving gas and the surface after the step. Its T₁ diagnostic of 0.026 is too large for one reference to be trusted."], "states": [{"state": "the path's start", "is": "a minimum", "energy_eV": -0.27, "lengths_Å": {"H107–F116": 2.12, "Mo110–O106": 2.3, "O106–H107": 0.96, "Mo110–F116": 1.87}, "bonded_neighbours_Å": {"O106": "H107 0.96, Si71 1.67, Mo110 2.30", "H107": "O106 0.96", "Mo110": "F115 1.84, F113 1.84, F114 1.84, F112 1.84, F111 1.87, F116 1.87, O106 2.30", "F116": "Mo110 1.87"}, "bader_charges_e": {"O106": -1.38, "H107": 0.64, "Mo110": 3.2, "F116": -0.58, "sum over the atoms from the gas": -0.14}, "gap_eV": {"r²SCAN+rVV10": 2.35, "HSE06-D3(BJ)": 3.36}, "dipole_e_Å": -0.32}, {"state": "the saddle", "is": "a saddle", "energy_eV": 0.27, "lengths_Å": {"H107–F116": 1.08, "Mo110–O106": 2.04, "O106–H107": 1.26, "Mo110–F116": 2.2}, "angles_deg": {"O106–H107–F116": 137, "Mo110–F116–H107": 79, "H107–O106–Mo110": 82, "F116–Mo110–O106": 62}, "imaginary_wavenumber_per_cm": 354, "bonded_neighbours_Å": {"O106": "Si71 1.65, Mo110 2.04", "H107": "F116 1.08", "Mo110": "F115 1.83, F114 1.83, F113 1.83, F112 1.84, F111 1.86, F116 2.20, O106 2.04", "F116": "H107 1.08, Mo110 2.20"}, "bader_charges_e": {"O106": -1.38, "H107": 0.7, "Mo110": 3.17, "F116": -0.68}, "gap_eV": {"r²SCAN+rVV10": 2.04, "HSE06-D3(BJ)": 3.06}, "dipole_e_Å": -0.37}, {"state": "the path's end", "is": "a minimum", "energy_eV": -0.57, "lengths_Å": {"H107–F116": 0.95, "Mo110–O106": 1.83, "O106–H107": 3.09, "Mo110–F116": 3.78}, "bonded_neighbours_Å": {"O106": "Si71 1.65, Mo110 1.83", "H107": "F116 0.95", "Mo110": "O106 1.83, F112 1.83, F115 1.83, F113 1.84, F114 1.85, F111 1.85", "F116": "H107 0.95"}, "bader_charges_e": {"O106": -1.25, "H107": 0.73, "Mo110": 3.2, "F116": -0.77}, "gap_eV": {"r²SCAN+rVV10": 2.6, "HSE06-D3(BJ)": 3.6}, "dipole_e_Å": -0.67}, {"state": "the surface after the step", "is": "a minimum", "lengths_Å": {"Mo110–O106": 1.83}, "bonded_neighbours_Å": {"O106": "Si71 1.65, Mo110 1.83", "Mo110": "O106 1.83, F112 1.84, F115 1.84, F113 1.84, F114 1.85, F111 1.85"}, "bader_charges_e": {"O106": -1.26, "Mo110": 3.2}, "gap_eV": {"r²SCAN+rVV10": 2.34, "HSE06-D3(BJ)": 3.37}, "band_edges_from_the_vacuum_eV": {"r²SCAN+rVV10": {"highest_filled": -8.08, "lowest_empty": -5.74}, "HSE06-D3(BJ)": {"highest_filled": -8.88, "lowest_empty": -5.52}}, "dipole_e_Å": -0.43}, {"state": "the leaving gas", "is": "a molecule of HF", "lengths_Å": {"H107–F116": 0.92}, "bonded_neighbours_Å": {"H107": "F116 0.92", "F116": "H107 0.92"}, "bader_charges_e": {"H107": 0.72, "F116": -0.72}, "homo_lumo_gap_eV": {"r²SCAN+rVV10": 9.73, "HSE06-D3(BJ)": 10.74}}], "vibrations_at_its_top": {"method": "r²SCAN+rVV10, harmonic, with imaginary wavenumbers written as negative", "moving_atoms": "HF6MoO", "zero_point_energy_less_the_reactants_eV": -0.03, "wavenumbers_per_cm": [1889, 1027, 969, 880, 727, 714, 684, 659, 588, 497, 429, 387, 359, 318, 297, 287, 251, 214, 194, 127, 95, 89, 64, 44, 33, 26, -336]}, "positions_Å": {"the saddle": "Si71 10.25 0.70 14.46; O106 11.02 0.88 15.91; H107 10.65 0.67 17.10; Mo110 12.87 0.53 16.70; F111 13.20 1.13 14.97; F112 13.48 0.20 18.40; F113 14.61 0.06 16.39; F114 12.37 -1.21 16.45; F115 12.85 2.28 17.22; F116 11.12 0.45 18.05", "the surface after the step": "Si71 10.25 0.71 14.44; O106 11.16 0.88 15.81; Mo110 12.60 0.50 16.88; F111 13.72 0.81 15.44; F112 11.58 0.24 18.39; F113 14.12 0.01 17.80; F114 12.42 -1.28 16.44; F115 12.83 2.25 17.42"}}, {"sort": "scission of its Mo–F bond", "equation": "MoF₆ → MoF₅* + F*, opening one of the face's Si–O bonds", "reacting_bonds": {"where_the_path's_search_began": "with the molecule's Mo brought to an O atom bonded to two Si, and its F to a Si atom bonded to four O, across the bond between those", "bonds_to_form": ["Mo110–O56", "F113–Si62"], "bonds_to_break": ["Mo110–F113", "O56–Si62"]}, "outcome": "One saddle was found on the path.", "values": [{"quantity": "barrier, from the bound molecule to the highest saddle", "eV": {"r²SCAN+rVV10": 0.89, "HSE06-D3(BJ)": 1.1, "optB88-vdW": 1.05, "rev-vdW-DF2": 1.09, "ωB97M-V": 0.89}, "agreement": "The slab's 5 methods with dispersion span 0.21 eV, or 24% of r²SCAN+rVV10's value."}, {"quantity": "energy of the highest saddle, from the reactants apart", "eV": {"r²SCAN+rVV10": 0.36, "HSE06-D3(BJ)": 0.54, "optB88-vdW": 0.42, "rev-vdW-DF2": 0.7, "ωB97M-V": 0.4}, "agreement": "The slab's 5 methods with dispersion agree on the sign, and span 0.34 eV, or 94% of r²SCAN+rVV10's value."}, {"quantity": "reaction energy with all the products on the surface, from the reactants apart", "eV": {"r²SCAN+rVV10": -0.81, "HSE06-D3(BJ)": -0.79, "optB88-vdW": -0.73, "rev-vdW-DF2": -0.41, "ωB97M-V": -0.75}, "agreement": "The slab's 5 methods with dispersion agree on the sign, and span 0.40 eV, or 49% of r²SCAN+rVV10's value."}], "states": [{"state": "the saddle", "is": "a saddle", "energy_eV": 0.36, "lengths_Å": {"Mo110–O56": 2.25, "F113–Si62": 2.0, "Mo110–F113": 2.0, "O56–Si62": 1.78}, "angles_deg": {"F113–Mo110–O56": 65, "Si62–O56–Mo110": 109, "Mo110–F113–Si62": 110, "O56–Si62–F113": 74}, "imaginary_wavenumber_per_cm": 92, "bonded_neighbours_Å": {"O56": "Si41 1.69, Si62 1.78, Mo110 2.25", "Si62": "O68 1.62, O89 1.64, O49 1.66, O56 1.78, F113 2.00", "Mo110": "F114 1.83, F116 1.83, F112 1.83, F111 1.84, F115 1.84, F113 2.00, O56 2.25", "F113": "Mo110 2.00, Si62 2.00"}, "bader_charges_e": {"O56": -1.56, "Si62": 3.35, "Mo110": 3.18, "F113": -0.71, "sum over the atoms from the gas": -0.21}, "gap_eV": {"r²SCAN+rVV10": 1.85, "HSE06-D3(BJ)": 2.92}, "dipole_e_Å": -0.15}, {"state": "the path's end", "is": "a minimum", "energy_eV": -0.81, "lengths_Å": {"Mo110–O56": 1.85, "F113–Si62": 1.59, "Mo110–F113": 3.21, "O56–Si62": 2.87}, "bonded_neighbours_Å": {"O56": "Si41 1.68, Mo110 1.85", "Si62": "F113 1.59, O49 1.61, O89 1.61, O68 1.61", "Mo110": "F115 1.83, F111 1.83, F116 1.84, F112 1.84, F114 1.88, O56 1.85", "F113": "Si62 1.59"}, "bader_charges_e": {"O56": -1.25, "Si62": 3.35, "Mo110": 3.18, "F113": -0.87, "sum over the atoms from the gas": -0.55}, "gap_eV": {"r²SCAN+rVV10": 2.07, "HSE06-D3(BJ)": 3.08}, "dipole_e_Å": -0.4}]}], "rates": {"about": "Rates are by transition-state theory, from each named method's energies on r²SCAN+rVV10's structures, with a value for each temperature. The spread is the range of the methods' logarithms. rev-vdW-DF2 and optB88-vdW are close kin, so their agreement shows little. Gases are ideal, with their translation, rigid rotation, symmetry number and spin. Calculated vibrations are r²SCAN+rVV10's harmonic ones, of the whole molecule and of the surface's light atoms that it engages. A small imaginary one counts as real, and any under 50 cm⁻¹ is raised to that. Estimated vibrations come from a rule of ours, which turns a gas's rigid motions into soft vibrations and is fitted to calculated ones, so their prefactors are only typical ones. On 919 calculated states, most of them outside that fit, it misses the free energy's thermal part by 12% on average (about 13-fold in a rate at 280 °C), and by far more with bulky ligands, so it's shifted to match a like calculated state where there is one. Every site is taken to cover 0.2 nm², to match the calculated one, to ignore its neighbours and to trap each molecule that strikes it while it's empty. Desorption follows from that by detailed balance. “At once” marks a constant over kT/h, about 10¹³ s⁻¹, where this theory fails and no spread is given. A reaction's rate is how fast an unreacted site is converted for good, if that were its only reaction. A product can fall back until its by-product leaves, or until a further step uses it up, which is assumed to take a second. Only the time that a site spends unreacted is counted, so a rate can exceed that step's. The rate includes the wait for a molecule, so it can't exceed the collisions, and methods that all reach that limit may still differ on the barrier. Tunnelling, other conformers and a weakly bound molecule's free gliding are left out, so the spread isn't the whole error. These are single steps on an ideal face, and not rates of growth.", "celsius": [150, 250, 350, 450], "gas_pressure_Pa": 10, "log10_collisions_with_a_site_per_second": [4.2, 4.2, 4.2, 4.1], "the_whole_molecule": {"vibrations": "calculated", "entropy_of_adsorption_J_per_mol_K_at_250_C_and_1_bar": -144, "desorption": {"log10_prefactor_per_second_at_250_C": 15.5, "arrhenius_activation_energy_eV_at_250_C": {"r²SCAN+rVV10": 0.42, "rev-vdW-DF2": 0.28, "optB88-vdW": 0.52, "HSE06-D3(BJ)": 0.45, "ωB97M-V": 0.38}, "log10_rate_constant_per_second": {"r²SCAN+rVV10": [10.5, 11.5, 12.1, 12.5], "rev-vdW-DF2": [12.1, 12.8, "at once", "at once"], "optB88-vdW": [9.2, 10.5, 11.3, 11.8], "HSE06-D3(BJ)": [10.1, 11.2, 11.9, 12.3], "ωB97M-V": [10.9, 11.8, 12.4, 12.8], "spread": [2.9, 2.3, null, null]}}, "log10_share_of_sites_taken_if_it_did_not_react": {"r²SCAN+rVV10": [-6.2, -7.2, -7.9, -8.4], "rev-vdW-DF2": [-7.9, -8.6, -9.0, -9.3], "optB88-vdW": [-5.0, -6.3, -7.1, -7.7], "HSE06-D3(BJ)": [-5.9, -7.0, -7.7, -8.2], "ωB97M-V": [-6.7, -7.6, -8.2, -8.7], "spread": [2.9, 2.3, 1.9, 1.6]}}, "reactions": [{"equation": "O–H* + MoF₆ → O–MoF₅* + HF", "vibrations": "calculated", "over_its_transition_state_from_the_bound_molecule": {"log10_prefactor_per_second_at_250_C": 11.0, "arrhenius_activation_energy_eV_at_250_C": {"r²SCAN+rVV10": 0.71, "rev-vdW-DF2": 0.81, "optB88-vdW": 0.89, "HSE06-D3(BJ)": 0.9, "ωB97M-V": 0.83}, "log10_rate_constant_per_second": {"r²SCAN+rVV10": [2.5, 4.1, 5.2, 6.0], "rev-vdW-DF2": [1.3, 3.2, 4.4, 5.3], "optB88-vdW": [0.3, 2.4, 3.8, 4.7], "HSE06-D3(BJ)": [0.2, 2.3, 3.6, 4.7], "ωB97M-V": [1.0, 2.9, 4.2, 5.1], "spread": [2.3, 1.8, 1.6, 1.3]}}, "log10_reverse_rate_constant_per_second": {"r²SCAN+rVV10": [2.4, 4.2, 5.3, 6.2], "rev-vdW-DF2": [1.4, 3.4, 4.7, 5.6], "optB88-vdW": [1.2, 3.1, 4.5, 5.5], "HSE06-D3(BJ)": [-0.2, 2.0, 3.5, 4.6], "ωB97M-V": [0.8, 2.9, 4.3, 5.3], "spread": [2.6, 2.2, 1.8, 1.6]}, "desorption_of_its_by_product": {"log10_prefactor_per_second_at_250_C": 15.3, "arrhenius_activation_energy_eV_at_250_C": {"r²SCAN+rVV10": 0.28}, "log10_rate_constant_per_second": {"r²SCAN+rVV10": [12.0, 12.6, 13.0, "at once"], "rev-vdW-DF2": ["at once", "at once", "at once", "at once"], "optB88-vdW": [12.6, "at once", "at once", "at once"], "HSE06-D3(BJ)": ["at once", "at once", "at once", "at once"], "ωB97M-V": [12.7, "at once", "at once", "at once"]}}, "log10_chance_that_a_colliding_molecule_reacts_before_it_leaves": {"r²SCAN+rVV10": [-8.0, -7.3, -6.9, -6.5], "rev-vdW-DF2": [-10.8, -9.6, -8.8, -8.1], "optB88-vdW": [-8.9, -8.1, -7.5, -7.1], "HSE06-D3(BJ)": [-10.0, -8.9, -8.2, -7.7], "ωB97M-V": [-9.9, -8.9, -8.2, -7.7], "spread": [2.8, 2.3, 1.9, 1.6]}, "log10_rate_per_site_per_second_if_it_were_the_only_reaction": {"r²SCAN+rVV10": [-3.7, -3.1, -2.7, -2.4], "rev-vdW-DF2": [-6.5, -5.4, -4.6, -4.0], "optB88-vdW": [-4.7, -3.9, -3.3, -2.9], "HSE06-D3(BJ)": [-5.7, -4.7, -4.1, -3.5], "ωB97M-V": [-5.7, -4.7, -4.0, -3.5], "spread": [2.8, 2.3, 1.9, 1.6]}}, {"equation": "MoF₆ → MoF₅* + F*, opening one of the face's Si–O bonds", "note": "By r²SCAN+rVV10 at 250 °C its product mostly falls back, so its rate rests on the assumed further step, and would be higher if that is quicker.", "vibrations": "calculated and estimated", "over_its_transition_state_from_the_bound_molecule": {"log10_prefactor_per_second_at_250_C": 10.7, "log10_rate_constant_per_second": {"r²SCAN+rVV10": [0.2, 2.2, 3.6, 4.6], "rev-vdW-DF2": [-2.3, 0.2, 1.9, 3.1], "optB88-vdW": [-1.8, 0.6, 2.3, 3.4], "HSE06-D3(BJ)": [-2.3, 0.2, 1.9, 3.1], "ωB97M-V": [0.1, 2.2, 3.5, 4.5], "spread": [2.5, 2.0, 1.7, 1.5]}}, "log10_rate_per_site_per_second_if_it_were_the_only_reaction": {"r²SCAN+rVV10": [-6.0, -6.5, -7.7, -8.5], "rev-vdW-DF2": [-10.2, -10.4, -10.9, -11.3], "optB88-vdW": [-6.8, -7.3, -8.3, -9.1], "HSE06-D3(BJ)": [-8.2, -7.1, -7.9, -8.7], "ωB97M-V": [-6.6, -7.1, -8.1, -8.9], "spread": [4.2, 3.9, 3.2, 2.8]}}]}, "run_times": ["placing of the adsorbate's starts, by geometry alone: 2 s on 4 vCPUs (Intel Xeon).", "relaxations with a learned potential, and not DFT, 2 runs (116 atoms): 1 to 48 s each on one shared H100.", "anneals by molecular dynamics, and relaxations with a learned potential, and not DFT, 3 runs (114 to 116 atoms): 16 to 37 s each on one shared H100.", "search for poses with the learned potential PET-MAD-S 1.6.0 and D3 (116 atoms): 836 s on 16 vCPUs (Intel Xeon).", "r²SCAN+rVV10 relaxation, with the learned potential PET-MAD choosing the steps, 11 runs (109 to 116 atoms): 40 to 130 s each on 16 vCPUs (AMD EPYC).", "r²SCAN+rVV10 single point, with a search for lower electronic states, 12 runs (109 to 116 atoms): 50 to 137 s each on 16 vCPUs (AMD EPYC).", "r²SCAN+rVV10 relaxation of a molecule in the DFT code, with the learned potential PET-MAD choosing the steps, 2 runs (2 to 7 atoms): 12 to 32 s each on 8 vCPUs (AMD EPYC).", "r²SCAN+rVV10 single point of a molecule in the DFT code, with a search for lower electronic states, 2 runs (2 to 7 atoms): 13 to 32 s each on 8 vCPUs (AMD EPYC).", "search for the step's paths with the learned potential PET-MAD and D3(BJ), 2 runs (116 atoms): 4,442 to 6,180 s each on 16 vCPUs (AMD EPYC).", "first guesses at the step's saddles with the learned potential PET-MAD and D3(BJ), 2 runs (116 atoms): 239 to 317 s each on 16 vCPUs (Intel Xeon).", "searches for saddles and their ends with a learned potential, and not DFT, 6 runs (116 atoms): 30 to 226 s each on one shared H100.", "turning groups about their bonds, with no energies, 2 runs: 2 to 4 s each on 4 vCPUs (AMD EPYC, Intel Xeon).", "checks of the proposed structures with the learned potential PET-MAD and D3(BJ), 2 runs (116 atoms): 212 to 1,488 s each on 8 vCPUs (AMD EPYC, Intel Xeon).", "r²SCAN+rVV10 search for saddles and their ends in the DFT code, with the learned potential PET-MAD choosing the steps, 2 runs (116 atoms): 1,235 to 1,582 s each on 16 vCPUs (AMD EPYC).", "rev-vdW-DF2 single point of a molecule in the DFT code, with a search for lower electronic states, 2 runs (2 to 7 atoms): 16 s each on 8 vCPUs (AMD EPYC).", "optB88-vdW single point of a molecule in the DFT code, with a search for lower electronic states, 2 runs (2 to 7 atoms): 12 to 19 s each on 8 vCPUs (AMD EPYC).", "HSE06-D3(BJ) single point of a molecule in the DFT code, with a search for lower electronic states (7 atoms): 9 s on one H200.", "ωB97M-V single point of a molecule in the DFT code, with a search for lower electronic states (7 atoms): 13 s on one H200.", "rev-vdW-DF2 single point, with a search for lower electronic states, 2 runs (109 to 116 atoms): 59 to 63 s each on 16 vCPUs (AMD EPYC).", "optB88-vdW single point, with a search for lower electronic states, 2 runs (109 to 116 atoms): 51 to 54 s each on 16 vCPUs (AMD EPYC).", "HSE06-D3(BJ) single point, with a search for lower electronic states, 2 runs (109 to 116 atoms): 15 to 19 s each on one H200.", "ωB97M-V single point, with a search for lower electronic states (109 atoms): 32 s on one H200.", "rev-vdW-DF2 single points on 3 structures in the DFT code, with a search for lower electronic states (116 atoms): 199 s on 16 vCPUs (AMD EPYC).", "optB88-vdW single points on 3 structures in the DFT code, with a search for lower electronic states (116 atoms): 175 s on 16 vCPUs (AMD EPYC).", "HSE06-D3(BJ) single points on 3 structures in the DFT code, with a search for lower electronic states (116 atoms): 37 s on one H200.", "ωB97M-V single points on 3 structures in the DFT code, with a search for lower electronic states (116 atoms): 72 s on one H200.", "HSE06-D3(BJ) single point of a molecule in the DFT code, with a search for lower electronic states (2 atoms): 16 s on 8 vCPUs (AMD EPYC).", "ωB97M-V single point of a molecule in the DFT code, with a search for lower electronic states (2 atoms): 35 s on 8 vCPUs (AMD EPYC).", "rev-vdW-DF2 single points on 4 structures in the DFT code, with a search for lower electronic states (116 atoms): 219 s on 16 vCPUs (AMD EPYC).", "optB88-vdW single points on 4 structures in the DFT code, with a search for lower electronic states (116 atoms): 339 s on 16 vCPUs (AMD EPYC).", "HSE06-D3(BJ) single points on 4 structures in the DFT code, with a search for lower electronic states (116 atoms): 59 s on one H100.", "ωB97M-V single points on 4 structures in the DFT code, with a search for lower electronic states (116 atoms): 121 s on one H200.", "r²SCAN+rVV10 force constants by finite differences in the DFT code, 8 runs (109 to 116 atoms): 282 to 1,178 s each on 16 vCPUs (AMD EPYC, Intel Xeon).", "r²SCAN+rVV10 force constants by finite differences in the DFT code, 2 runs (2 to 7 atoms): 31 to 161 s each on 8 vCPUs (AMD EPYC).", "ωB97M-V single point, with a search for lower electronic states (116 atoms): 30 s on one H100.", "single points of a molecule or a capped cluster in HSE06-D3(BJ), ωB97M-V, r²SCAN+rVV10, in a triple-zeta basis, in the DFT code, 7 runs (2 to 13 atoms): 4 to 13 s each on 8 vCPUs (AMD EPYC).", "CCSD(T) of a molecule or a capped cluster in a triple-zeta basis, with MP2 in a quadruple-zeta one, in the DFT code, 2 runs (2 to 6 atoms): 4 to 5 s each on 8 vCPUs (AMD EPYC).", "CCSD(T) of a molecule or a capped cluster in a triple-zeta basis, with MP2 in a quadruple-zeta one, in the DFT code, 2 runs (7 to 11 atoms): 37 to 63 s each on 16 vCPUs (AMD EPYC).", "CCSD(T) of a molecule or a capped cluster in a triple-zeta basis, with MP2 in a quadruple-zeta one, in the DFT code, 3 runs (13 atoms): 50 to 64 s each on 32 vCPUs (AMD EPYC, Intel Xeon)."]}